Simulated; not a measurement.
{"formula": "Ba2Zn2Bi2O", "space_group": "P6_3/mmc", "property": "lattice thermal conductivity", "of": {"temperature_K": 600}, "method": {"name": "the phonons' Boltzmann equation with three-phonon, four-phonon and isotope scattering but none by electrons, and wave-like tunnelling between branches, on forces from r²SCAN+rVV10", "program": "The DFT code, phono3py 4.13 and FourPhonon 1.3, with our own scripts for the force constants", "known_error": "In our tests near 300 K, some in PBEsol, crystals that were too anharmonic for this method or had imaginary modes came out at 0.3 to 4 times the measured value."}, "notes": ["The crystal is taken as perfectly ordered, and any mixing of its elements on one kind of site, as in a solid solution, would usually lower the conductivity, and greatly if their masses differ widely.", "An element's sites are numbered in the order in which the structure lists them.", "The supercells' electrons are smeared by 0.2 eV, which weakens any anomaly that comes from the Fermi surface.", "Wavevectors q are in the reciprocal axes of the conventional cell.", "The vibrations are calculated without spin–orbit coupling, which can shift them with such heavy atoms.", "The remaining notes are on the crystal's structure and ground state.", "Without spin–orbit coupling, the gap in r²SCAN+rVV10 of a compound of Pb, Bi or Po can be far wider than the real one, as it is in PbTe and Bi₂Te₃."], "caution": "Some of these results are doubtful; see the notes after them.", "values": {"conductivity_W_per_m_K": null}, "structure": {"cell": {"a": 4.666, "c": 20.284}, "sites": [["Ba", "2a", 0, 0, 0], ["Ba", "2b", 0, 0, 0.25], ["Zn", "4f", "1/3", "2/3", 0.1515], ["Bi", "4f", "1/3", "2/3", 0.6126], ["O", "2c", "1/3", "2/3", 0.25]], "relaxed_in": "r²SCAN+rVV10", "starting_structure": "a guess, made by putting other elements into another crystal's structure, and relaxing or resizing it with learned potentials"}, "ground_state": {"method": "r²SCAN+rVV10", "program": "dft", "energy_above_hull_meV_per_atom": 0, "magnetic_order": "none"}, "notes_on_the_results": {"notes": ["The conductivity isn't settled, since in displacements as large as thermal motion's at 600 K the cubic forces are 31.6% of the harmonic ones, and we trust force constants of the lattice at rest only up to 30%. Its phonons' widths are on average 4.7% of their frequencies. The fitted force constants give no imaginary phonon.", "The solution itself came to 1.35 W/(m K), as a mean over directions. That and the figures below may be far off, and count as no values. In our tests, crystals that were too anharmonic mostly came out at 0.4 to 0.9 times their measured conductivities, but CuI at 4 times. The force constants were fitted to the forces in 56 randomly displaced supercells, without the long-range forces of Born charges, which need a gap.", "By direction, the solution came to 1.42 W/(m K) in the plane of a and b, and 1.21 along c.", "In r²SCAN+rVV10 the crystal has no gap, or one of under 0.1 eV. Heat that electrons carry, which is most of a good metal's, is left out, and so is their scattering of phonons. In our test, InAs, InSb and black phosphorus, whose calculated gaps are under 0.1 eV, came within 13% of their measured conductivities. Cu, TiC and θ-TaN came within 15% of the lattice's part in published calculations that have that scattering, but W was 4 times as high. Al was about 2 to 3.5 times as high as published even without it. TiN, HfN, TaC and NbC, which were checked for their high values, were 4 to 9 times as high as published lattice parts.", "The heat capacity is 1.50 MJ/(m³ K). In displacements as large as classical thermal motion's, the cubic forces are 32% of the harmonic ones. The strongest bonds set that figure, which says little of a loosely held atom. Over all the modes, most of which carry little heat, the phonons' widths are on average 4.7% of their frequencies, and would be 2.4% without four-phonon scattering. Four-phonon collisions make 13% of the scattering of those that carry the heat.", "Half of the heat is carried by phonons below 40 cm⁻¹, and nine tenths below 81, in a spectrum that reaches 520 and whose widest gap runs from 287 to 451. Half is carried by free paths of over 10 nm, in modes that hold 2.1% of the heat capacity. Half is carried by phonons that are faster than 1.6 km/s, and half by those that live longer than 6.3 ps. These medians follow whichever modes still carry the heat, so more scattering can raise them.", "By frequency, 16% of the heat is carried below 20 cm⁻¹, and from there, in steps of 10 cm⁻¹, the shares are 23, 10, 13, 10, 10, 7, 4 and 2%, with 5% above 100. By branch, counted from the lowest at each wavevector, the first 6 carry 17, 11, 19, 5, 8 and 4%, and the other 36 together 36%.", "These are the 8 modes with the largest shares of the heat on this mesh of 507 wavevectors, each with its number of equivalent wavevectors, its frequency, speed and lifetime, and their joint share: branch 3 at q = (1/13, 0, 0), ×6, 22 cm⁻¹, 3.4 km/s, 34 ps, 8.0%; branch 1 at q = (1/13, 0, 1/3), ×12, 16 cm⁻¹, 1.8 km/s, 45 ps, 4.9%; branch 1 at q = (1/13, 0, 0), ×6, 11 cm⁻¹, 1.7 km/s, 66 ps, 3.9%; branch 5 at q = (1/13, 0, 1/3), ×12, 29 cm⁻¹, 3.2 km/s, 10 ps, 3.7%; branch 3 at q = (0, 0, 1/3), ×2, 18 cm⁻¹, 3.1 km/s, 44 ps, 3.0%; branch 2 at q = (1/13, 0, 1/3), ×12, 16 cm⁻¹, 2.0 km/s, 15 ps, 2.0%; branch 3 at q = (1/13, 0, 1/3), ×12, 24 cm⁻¹, 1.8 km/s, 21 ps, 1.6%; branch 2 at q = (1/13, 0, 0), ×6, 14 cm⁻¹, 2.1 km/s, 15 ps, 1.4%. The modes nearest Γ also stand for the longer waves that the mesh misses, so their shares, and those of the lowest frequencies, depend on the mesh.", "It would be 21% higher without four-phonon scattering, the same with one isotope of each element, and the same by relaxation times, which treat every collision as resisting the flow. Tunnelling between modes gives 14% of it, or 0.19 W/(m K), which is left out of the shares of the heat above. Our own correction for the longest sound waves, which phono3py's mesh samples poorly, gives 10% of the conductivity. In grains of 100 nm, whose walls scatter every phonon, it is 1.11 W/(m K), or 82% as much. That includes 0.19 W/(m K) of tunnelling, which was calculated again with the walls' scattering added to the modes' widths. Of the heat in those grains, tunnelling aside, half is carried below 47 cm⁻¹ and nine tenths below 85, and the lowest three branches carry 39%. With tunnelling, the conductivity within such a grain is 1.16 W/(m K) along a, 1.16 along b and 1.02 along c. Tunnelling isn't calculated again for the mean values without four-phonon scattering and with one isotope of each element, but is held at 0.19 W/(m K).", "By the fitted force constants, the lowest optical mode at Γ is 32 cm⁻¹, moving the atoms mostly perpendicular to c, with 47% of its kinetic energy on Bi, 29% on Ba (29% on Ba2) and 22% on Zn; and the lowest mode of the waves that double the cell, at A, is 18 cm⁻¹, moving the atoms mostly perpendicular to c, with 50% of its kinetic energy on Bi, 32% on Ba (17% on Ba2 and 15% on Ba1) and 16% on Zn. Under 40 cm⁻¹ the fit can be off by tens of cm⁻¹, and can hide a weak instability. A mode can be low because its atoms are heavy, so these shares needn't show which atom is held most loosely.", "At 600 K its phonons are strongly damped. Heat then also shifts their frequencies, which is left out, and can change the value by a third or more.", "A separate calculation of its harmonic spectrum, by frozen waves, found no imaginary mode at its own wavevectors."]}, "run_times": {"this_property": ["Drawing of randomly displaced supercells: 1 s on 4 vCPUs (Intel Xeon).", "r²SCAN+rVV10 single point, 60 runs: from 23 s (42 atoms, 18 k-points) to 2.8 min (70 atoms, 24 k-points) on 16 vCPUs, summing to 75 min.", "phono3py and FourPhonon, phonon Boltzmann transport with three-phonon scattering and randomly sampled four-phonon processes, after a fit of force constants to given forces (14 atoms, 507 three-phonon q-points): 1.7 min on 16 vCPUs (Intel Xeon).", "Together these used 20 vCPU-hours."]}}